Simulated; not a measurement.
{"property": "binding energies and charge levels of a defect pair", "host": "wurtzite ZnO", "formula": "ZnO", "space_group": "P6_3mc", "defect": "Cu on a site of Zn next to N on a site of O", "symbol": "Cu_Zn–N_O", "method": "The defects' values and the gaps are calculated by DFT, and not measured. The main ones are the hybrid HSE06's, with PBE0's and r²SCAN's beside them where those were obtained. The program is the DFT code, a plane-wave PAW code, at 420 eV, with one mean-value k-point in each supercell. In every functional the cell is held at r²SCAN's lattice, and the host's sites and the distances between them are r²SCAN's. At each charge r²SCAN relaxed many starts in the small cell (sites, bonds made or broken, spins and random moves), and the best of those in the main cell. HSE06 then relaxed the best few at the charges that might be stable, with further starts where a carrier might settle on one atom. PBE0, whose gap is wider, relaxed HSE06's lowest states again. Charged cells have Kumagai and Oba's correction (Phys. Rev. B 89, 195205), by our own code, with the static permittivity. Band edges are the perfect crystal's in the same functional, a hybrid's from a coarse mesh plus r²SCAN's change to a fine one, and they aren't shifted to the measured gap. As a check of the size, r²SCAN's lowest structures were relaxed again in the large cell. There is no spin–orbit coupling, dispersion term or vibrational energy. Each run's spin is collinear and fixed. Open shells with no net spin were tried only on dangling bonds in a covalent crystal, or where some moments had turned over by themselves. Holes on separate anions were mostly tried only with parallel spins, so their net spin is undecided.", "known_error": "Against 60 measured levels of pairs, most of them in Si and none a deep one in an oxide, this method's HSE06 missed by 0.09 eV on average and by at most 0.42, so close levels or spins may be in the wrong order, and 14 of the 60 came out metastable or at or beyond a band's edge. Against 18 measured binding energies HSE06 missed by 0.21 eV on average and by at most 0.74, nearly always binding too strongly. Other functionals' values weren't checked against measurements. Levels in wide-gap oxides and nitrides are probably less sure, since they move with the share of exact exchange. The large cell moved about 95% of r²SCAN's levels and bindings by 0.09 eV or less, though it tends to move a layered host's further. Searching 61 defects again, with three times the random moves, found a lower state in HSE06 for 5 of them, by 0.2 to 0.5 eV, and at 7 of 183 stable charges.", "definitions": "The two parts are nearest neighbours of their kinds of site, and an interstitial lies beside its partner or on an atom beside it. A binding energy is the separate parts' energy less the pair's, so it's positive where they attract. At a fixed charge the parts share it in the cheapest way that their counted states allow, which may leave a hole (h⁺) or an electron (e⁻) to the crystal. At a given Fermi level each has its own stable charge, and electrons come and go at that level. A neutral defect is the lowest of its neutral state and its charged ones with their carriers given to the crystal, at the band's edge or self-trapped. Each charge has the lowest sites, shape and spin that were found for it, so a level may join states on unlike sites. Levels are thermodynamic. Stable charges, structures and unlabelled values are HSE06's. A level at or just beyond an edge is of a localised state, and may lie inside the real gap, above all where HSE06's is too narrow. Another functional's values are for the same charges, from its own valence band, and may lie outside its own gap. They're left out where no such state was obtained in it, or its lowest isn't counted. A state isn't counted if a carrier has over 30% of its weight spread on the far half of the atoms, so shallow, hydrogen-like levels are missing, and such a donor or acceptor shows as charged across the gap. Nor is one in which the host breaks down at an extreme charge, by joining its anions with more holes than the parts bring or by further atoms leaving their sites, though most that have a milder charge's shape do count, as do most pairs with v_O at +2. Such states weren't searched in full. A state's energy is its cell's less the perfect cell's, with its electrons exchanged at the valence band's top and no reservoir for its atoms. Its nearest atoms are in Å from its middle. An atom's moment is the spin in its share of the cell, which can be a neighbour's dangling bond's. A small v is a vacancy.", "notes_with_values_in_HSE06_unless_they_name_another_method": ["Some of these results are doubtful; see the notes after them."], "band_gap_eV": {"HSE06": 2.53, "PBE0": 3.21, "r2SCAN": 1.24}, "binding_energies": {"at_fixed_charge": [{"reaction": "Cu_Zn(0) + N_O(+3) → Cu_Zn–N_O(+3)", "binding_eV": {"HSE06": 1.03, "PBE0": 1.03, "r2SCAN": 1.47, "r2SCAN_in_the_large_cell": 1.45}}, {"reaction": "Cu_Zn(0) + N_O(+2) → Cu_Zn–N_O(+2)", "binding_eV": {"HSE06": 1.26, "PBE0": 1.26}}, {"reaction": "Cu_Zn(0) + N_O(0) → Cu_Zn–N_O(0)", "binding_eV": {"HSE06": 0.43, "PBE0": 0.42, "r2SCAN": 0.78, "r2SCAN_in_the_large_cell": 0.78}}, {"reaction": "Cu_Zn(0) + N_O(-1) → Cu_Zn–N_O(-1)", "binding_eV": {"HSE06": 0.31, "PBE0": 0.3, "r2SCAN": 0.41, "r2SCAN_in_the_large_cell": 0.41}}], "by_fermi_level_in_HSE06": [{"fermi_level": "the valence band's top", "reaction": "Cu_Zn(+1) + N_O(+3) + e⁻ → Cu_Zn–N_O(+3)", "binding_eV": {"HSE06": 0.83}}, {"fermi_level": "mid-gap", "reaction": "Cu_Zn(0) + N_O(0) → Cu_Zn–N_O(0)", "binding_eV": {"HSE06": 0.43}}, {"fermi_level": "the conduction band's bottom", "reaction": "Cu_Zn(0) + N_O(-1) → Cu_Zn–N_O(-1)", "binding_eV": {"HSE06": 0.31}}], "between_neutral_defects_in_HSE06": {"binding_eV": {"HSE06": 0.43}, "with_their_carriers_in_the_crystal": []}}, "stable_charges_in_HSE06": [3, 2, 0, -1], "charge_transition_levels": [{"transition": "(+3/+2)", "above_valence_band_eV": {"HSE06": 0.56, "PBE0": 0.93}, "below_conduction_band_in_HSE06_eV": 1.97}, {"transition": "(+2/0)", "above_valence_band_eV": {"HSE06": 0.76, "PBE0": 1.13}, "below_conduction_band_in_HSE06_eV": 1.77}, {"transition": "(0/-1)", "above_valence_band_eV": {"HSE06": 1.51, "PBE0": 1.88, "r2SCAN": 1.02, "r2SCAN_in_the_large_cell": 1.01}, "below_conduction_band_in_HSE06_eV": 1.02}], "levels_of_metastable_charges_between": [{"transition": "(+2/+1)", "above_valence_band_eV": {"HSE06": 0.94}, "below_conduction_band_in_HSE06_eV": 1.6}, {"transition": "(+1/0)", "above_valence_band_eV": {"HSE06": 0.58, "r2SCAN": 0.18}, "below_conduction_band_in_HSE06_eV": 1.95}], "parts_alone": {"Cu_Zn": {"stable_charges_in_HSE06": [1, 0], "charge_transition_levels": [{"transition": "(+1/0)", "above_valence_band_eV": {"HSE06": 0.2, "PBE0": 0.55, "r2SCAN": 0.05, "r2SCAN_in_the_large_cell": 0.06}, "below_conduction_band_in_HSE06_eV": 2.33}], "levels_at_or_just_beyond_an_edge_in_HSE06": [{"transition": "(0/-1)", "above_valence_band_eV": {"HSE06": 2.79, "PBE0": 3.16, "r2SCAN": 1.64, "r2SCAN_in_the_large_cell": 1.6}, "below_conduction_band_in_HSE06_eV": -0.26, "below_conduction_band_in_PBE0_eV": 0.05}]}, "N_O": {"stable_charges_in_HSE06": [3, 0, -1], "charge_transition_levels": [{"transition": "(+3/0)", "above_valence_band_eV": {"HSE06": 0.49, "PBE0": 0.86, "r2SCAN": -0.55, "r2SCAN_in_the_large_cell": -0.56}, "below_conduction_band_in_HSE06_eV": 2.04}, {"transition": "(0/-1)", "above_valence_band_eV": {"HSE06": 1.39, "PBE0": 1.76, "r2SCAN": 0.65, "r2SCAN_in_the_large_cell": 0.64}, "below_conduction_band_in_HSE06_eV": 1.14}], "levels_of_metastable_charges_between": [{"transition": "(+3/+2)", "above_valence_band_eV": {"HSE06": 0.79, "PBE0": 1.16}, "below_conduction_band_in_HSE06_eV": 1.74}, {"transition": "(+2/+1)", "above_valence_band_eV": {"HSE06": 0.33, "PBE0": 0.7}, "below_conduction_band_in_HSE06_eV": 2.2}, {"transition": "(+1/0)", "above_valence_band_eV": {"HSE06": 0.35, "PBE0": 0.72, "r2SCAN": -0.1, "r2SCAN_in_the_large_cell": -0.1}, "below_conduction_band_in_HSE06_eV": 2.18}]}}, "states": [{"method": "HSE06", "charge": 5, "stable_for_fermi_levels_eV": null, "net_spin_μB": 1, "structure": "One Cu lies between the sites, with 4 O at 1.88 to 2.19 Å and 3 Zn at 2.61 to 2.72 Å. One N lies between the sites, with 2 O at 1.22 to 1.26 Å and 1 Zn at 2.31 Å. One O lies between the sites, with 1 N at 1.22 Å, 1 O at 2.10 Å, 1 Zn at 2.28 Å and 1 Cu at 2.71 Å. A 4-fold site of O is empty, 2.03 Å from the Cu, 2.94 Å from the N and 2.20 Å from the O. A 4-fold site of Zn is empty, 1.53 Å from the Cu, 1.27 Å from the N and 1.30 Å from the O. A 4-fold site of O is empty, 3.50 Å from the Cu, 1.04 Å from the N and 1.07 Å from the O. Of the host's other atoms, these have drawn apart: Zn–O from 1.97 to 3.23 Å, Zn–O from 1.98 to 2.82 Å and Zn–O from 1.97 to 3.15 Å. Its largest moments, in μB, are 0.69 on Cu.", "energy_eV": {"HSE06": -3118.615}, "of_which_Kumagai_Oba_correction_eV": 4.216}, {"method": "HSE06", "charge": 4, "stable_for_fermi_levels_eV": null, "net_spin_μB": 0, "structure": "One Cu lies 0.45 Å from a 4-fold site of Zn, with 1 N at 1.84 Å and 2 O at 1.85 to 1.87 Å. One N lies between the sites, with 2 O at 1.28 to 1.32 Å and 1 Cu at 1.84 Å. A 4-fold site of O is empty, 2.17 Å from the Cu and 1.89 Å from the N. Those two atoms are 1.84 Å apart. Of the host's other atoms, these have drawn apart: O–Zn from 1.98 to 3.34 Å and Zn–O from 1.97 to 2.70 Å.", "energy_eV": {"HSE06": -3119.178}, "of_which_Kumagai_Oba_correction_eV": 2.778}, {"method": "HSE06", "charge": 3, "stable_for_fermi_levels_eV": [0.0, 0.56], "net_spin_μB": 1, "structure": "One Cu lies 0.88 Å from a 4-fold site of Zn, with 2 O at 1.81 Å and 1 N at 1.88 Å. One N lies between the sites, with 1 O at 1.24 Å and 1 Cu at 1.88 Å. A 4-fold site of O is empty, 2.49 Å from the Cu and 1.90 Å from the N. Those two atoms are 1.88 Å apart. Its largest moments, in μB, are 1.04 on N, -0.46 on Cu and 0.46 on O. With opposed moments it may be a broken-symmetry stand-in, in which case the true spin state and the gaps to other spins may differ.", "energy_eV": {"HSE06": -3119.485}, "of_which_Kumagai_Oba_correction_eV": 1.617, "nearest_atoms": ["Cu -1.07 0.62 -0.47", "N -0.01 0.01 0.95", "O -0.43 0.25 2.09", "O -2.28 -0.72 -0.58", "O -0.52 2.34 -0.58", "Zn 3.01 0.51 0.29", "Zn 1.07 -2.89 0.28", "Zn 1.05 -0.61 -2.98", "Zn 1.42 -0.84 2.94", "O -0.60 0.34 -3.01"], "next_state_found": {"method": "HSE06", "higher_by_eV": {"HSE06": 0.04}, "net_spin_μB": 1, "structure": "One Cu lies 0.83 Å from a 4-fold site of Zn, with 2 O at 1.80 Å, 1 N at 1.88 Å and 1 Zn at 2.64 Å. One N lies between the sites, with 1 O at 1.23 Å and 1 Cu at 1.88 Å. A 4-fold site of O is empty, 2.46 Å from the Cu and 1.64 Å from the N. Those two atoms are 1.88 Å apart. Of the host's other atoms, these have drawn apart: Zn–O from 1.97 to 2.82 Å. Its largest moments, in μB, are 0.98 on N, 0.48 on O and -0.42 on Cu. With opposed moments it may be a broken-symmetry stand-in, in which case the true spin state and the gaps to other spins may differ."}}, {"method": "HSE06", "charge": 2, "stable_for_fermi_levels_eV": [0.56, 0.76], "net_spin_μB": 2, "structure": "One N lies between the sites, with 1 O at 1.35 Å, 1 Cu at 1.87 Å and 1 Zn at 2.13 Å. One Cu lies 0.70 Å from a 4-fold site of Zn, with 2 O at 1.85 Å and 1 N at 1.87 Å. A 4-fold site of O is empty, 1.69 Å from the N and 2.35 Å from the Cu. Those two atoms are 1.87 Å apart. Its largest moments, in μB, are 0.99 on N, 0.54 on Cu and 0.23 on O.", "energy_eV": {"HSE06": -3118.925}, "of_which_Kumagai_Oba_correction_eV": 0.73, "nearest_atoms": ["N 0.76 -0.44 -0.15", "Cu -0.65 0.38 -1.06", "O 1.58 -0.92 -1.11", "O -0.13 2.11 -1.42", "O -1.89 -0.94 -1.42", "Zn 1.65 -0.96 1.71", "Zn -2.08 -1.09 1.94", "Zn -0.10 2.35 1.95", "Zn 3.35 0.16 -0.70", "Zn 1.54 -2.99 -0.70"], "next_state_found": {"method": "HSE06", "higher_by_eV": {"HSE06": 0.14}, "net_spin_μB": 2, "structure": "One Cu lies 0.66 Å from a 4-fold site of Zn, with 2 O at 1.86 to 1.87 Å and 1 N at 1.88 Å. One N lies between the sites, with 1 O at 1.32 Å, 1 Cu at 1.88 Å and 1 Zn at 2.22 Å. A 4-fold site of O is empty, 2.23 Å from the Cu and 1.27 Å from the N. Those two atoms are 1.88 Å apart. Of the host's other atoms, these have drawn apart: Zn–O from 1.97 to 3.10 Å. Its largest moments, in μB, are 0.94 on N, 0.48 on Cu and 0.30 on O."}}, {"method": "HSE06", "charge": 1, "stable_for_fermi_levels_eV": null, "net_spin_μB": 3, "structure": "One N lies on a 4-fold site of O, with 1 Cu at 1.79 Å and 3 Zn at 2.06 to 2.25 Å. One Cu lies on a 4-fold site of Zn, with 1 N at 1.79 Å and 3 O at 1.91 to 1.98 Å. Those two atoms are 1.79 Å apart. Its largest moments, in μB, are 1.22 on N, 0.92 on Cu, 0.18 on O, 0.17 on O and 0.11 on O.", "energy_eV": {"HSE06": -3117.99}, "of_which_Kumagai_Oba_correction_eV": 0.21}, {"method": "HSE06", "charge": 0, "stable_for_fermi_levels_eV": [0.76, 1.51], "net_spin_μB": 2, "structure": "One Cu lies on a 4-fold site of Zn, with 1 N at 1.82 Å and 3 O at 1.98 to 2.02 Å. One N lies on a 4-fold site of O, with 1 Cu at 1.82 Å and 3 Zn at 1.96 to 2.06 Å. Those two atoms are 1.82 Å apart. Its largest moments, in μB, are 0.78 on Cu and 0.77 on N.", "energy_eV": {"HSE06": -3117.41}, "of_which_Kumagai_Oba_correction_eV": 0, "nearest_atoms": ["Cu -0.04 0.00 -0.91", "N 0.04 0.00 0.91", "Zn 1.60 -0.97 1.61", "O -1.65 -0.93 -1.60", "Zn -0.08 1.86 1.62", "O -0.05 1.88 -1.60", "O 1.60 -0.95 -1.58", "Zn -1.66 -0.91 1.65"], "next_state_found": {"method": "HSE06", "higher_by_eV": {"HSE06": 0.41}, "net_spin_μB": 0, "structure": "One N lies on a 4-fold site of O, with 1 Cu at 1.82 Å and 3 Zn at 1.98 to 1.99 Å. One Cu lies on a 4-fold site of Zn, with 1 N at 1.82 Å and 3 O at 1.97 to 1.98 Å. Those two atoms are 1.82 Å apart."}}, {"method": "HSE06", "charge": -1, "stable_for_fermi_levels_eV": [1.51, 2.53], "net_spin_μB": 1, "structure": "One Cu lies on a 4-fold site of Zn, with 1 N at 1.87 Å and 3 O at 2.04 Å. One N lies on a 4-fold site of O, with 1 Cu at 1.87 Å and 3 Zn at 1.92 Å. Those two atoms are 1.87 Å apart. Its largest moments, in μB, are 0.69 on Cu and 0.18 on N.", "energy_eV": {"HSE06": -3115.896}, "of_which_Kumagai_Oba_correction_eV": 0.16, "nearest_atoms": ["Cu 0.00 0.00 -0.94", "N 0.00 0.00 0.94", "Zn 0.00 1.81 1.57", "Zn 1.56 -0.91 1.57", "Zn -1.57 -0.90 1.57", "O 1.66 -0.96 -1.64", "O 0.00 1.92 -1.63", "O -1.66 -0.96 -1.64"]}], "search": {"charges_tried": [-4, -3, -2, -1, 0, 1, 2, 3, 4, 5, 6], "r2SCAN_relaxations_in_the_small_cell": 601, "r2SCAN_relaxations_in_the_main_cell": 67, "HSE06_relaxations": 34}, "host_crystal": {"lattice": "relaxed in r²SCAN", "primitive_cell_Å": ["3.2351 0.0000 0.0000", "-1.6176 2.8017 0.0000", "0.0000 0.0000 5.2112"], "atoms_Å": ["Zn 0.0000 1.8678 5.2096", "Zn 1.6176 0.9339 2.6040", "O 0.0000 1.8678 1.9767", "O 1.6176 0.9339 4.5823"], "static_permittivity_in_r2SCAN_xx_yy_zz": [8.8, 8.8, 9.7], "supercells": {"small": {"atoms": 72, "nearest_image_Å": 10}, "main": {"atoms": 140, "nearest_image_Å": 12.4, "matrix": [[2, 4, -1], [1, -3, -1], [-4, -3, -1]], "k_point": [0.23, -0.23, 0.25]}, "large": {"atoms": 280, "nearest_image_Å": 16}}}, "notes_on_the_results": {"notes_with_values_in_HSE06_unless_they_name_another_method": ["N_O(+3) has more of the host's atoms off their sites than at -1, so its further carriers may be held by the rearranged host as much as by the defect."]}, "run_times": ["search of many r²SCAN relaxations, four at a time, in the small cell, 13 runs (72 atoms): 531 to 2,278 s each on 16 vCPUs (AMD EPYC).", "r²SCAN relaxation, in the main cell, 73 runs: 40 to 339 s each on 8 vCPUs (AMD EPYC, Intel Xeon).", "HSE06 band edges, in the primitive cell (4 atoms): 8 s on 32 vCPUs (AMD EPYC).", "r²SCAN band edges, in the primitive cell, 2 runs (4 atoms): 5 to 10 s each on 32 vCPUs (AMD EPYC).", "HSE06 relaxation, in the main cell, 35 runs: 5 to 35 s each on one H100.", "r²SCAN relaxation, in the large cell: 57 s on 32 vCPUs (AMD EPYC).", "r²SCAN relaxation, in the large cell, 4 runs: 7 to 15 s each on one H100.", "PBE0 relaxation, in the main cell, 5 runs: 5 to 11 s each on one H100.", "PBE0 band edges, in the primitive cell (4 atoms): 7 s on 32 vCPUs (AMD EPYC)."]}